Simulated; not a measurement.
{"material": "Al₀.₇₅Ga₀.₂₅N/In₀.₃₁₂₅Al₀.₄₃₇₅Ga₀.₂₅N on GaN(0001)", "family": "junctions of wurtzite nitrides and oxides", "design": {"substrate": "GaN", "face": "0001", "first": "Al0.75Ga0.25N", "second": "In0.3125Al0.4375Ga0.25N"}, "junction": "Al₀.₇₅Ga₀.₂₅N/In₀.₃₁₂₅Al₀.₄₃₇₅Ga₀.₂₅N on GaN(0001)", "substrate": "GaN", "face": "0001", "method": "VASP 6.6.1, with our DFT code for larger cells. Each layer is strained to the substrate's lattice and relaxed in r²SCAN+rVV10. Its band edges are HSE06's, plus the shift that spin–orbit coupling gives the valence edge in r²SCAN. A superlattice of the two, relaxed in r²SCAN, lines them up. An alloy's conduction edge is the centre of its lowest unfolded valley. For the second layer, our DFT code then relaxed the small cell and several random ones of 256 atoms in r²SCAN+rVV10, under the same strain, and calculated their levels in HSE06. The random cells' mean edges take the place of the small cell's. They are lined up with that cell by the mean potential at their atoms. The two programs' energies are matched at the small cell's highest filled and lowest empty levels, and our DFT code's unfolded weights are scaled to match VASP's in the small cell. The superlattice, the spin–orbit shift and the structures that are shown are the small cell's.", "check_against_measurements": {"summary": "Against ten measured wurtzite junctions, all with GaN or ZnO as one side, changes in the barrier for holes were worse than predicting none. That comes from ScAlN on GaN, which missed a second-hand value (Jin et al., 2020, as quoted by Lonergan et al., 2026) by 0.79 eV. Our DFT code gives the same barrier within 0.01, and the cause is unchecked. Scandium was left out of these rules after that was seen. The other nine missed by 0.07 on average, where their measured barriers average only 0.11 and none is over 0.25, so they miss the bar too. Of four barriers for electrons, two came out at about half the measured value, and one at over twice it. Larger barriers are unchecked, and the gaps weren't scored.", "properties": {"barrier for electrons": {"bar": "missed, with only four measured junctions against the six needed, which were 0.18 eV off on barriers that average 0.33", "least_change_taken_as_resolved": "0.35 eV"}, "barrier for holes": {"bar": "missed, with an error in a change of 0.25 eV, or 0.09 without one junction with scandium, where predicting no change has 0.17 and the bar is half of that", "least_change_taken_as_resolved": "0.35 eV"}}, "failed": {"barrier for holes, counting one junction with scandium, which was then left out of the family": "an error in a change of 0.25 eV, against a bar of 0.09 and 0.17 for predicting no change"}}, "limits": "The atoms are at rest and the interfaces abrupt. Each layer is taken as coherent and uniform, whether or not it could be grown so. This method's gaps are mostly too small, by up to about 0.3 eV in cubic III–V compounds, 0.5 in cubic II–VI ones and 0.9 in ZnO, so it can close a narrow gap that is really open. On this polar face the layers' polarisation gives them fields. The barriers are the steps at the interfaces, without those. In the second layer, the small cell lines indium up in a chain, which tends to lift and split its top valence levels. That is why the edges are from larger cells. The splitting and the structures that are shown, the superlattice's too, have the chain, and aren't the random alloy's. The random cells' standard errors are only from the scatter between them, and their edges aren't known to have converged with their size. In the second layer, the highest level of some random cells is a tail state with little of Γ's weight, and their band itself lies lower. The alloy of the first layer has only its small cell. An alloy's small cell can split its top valence bands without any strain, which lifts its valence edge. The small cell also mixes the valleys, so the conduction edge can lie 0.3 eV or more above the cell's lowest level, and is then uncertain by about 0.1. The line-up is the mean over two cuts of the alloy's cell, of which the first is shown. The check against measurements was made without the larger cells, so it doesn't test that step.", "definition": "A barrier is the step in energy that a carrier meets in passing from the first layer into the second, as the mean of the superlattice's two interfaces. For electrons it is the second layer's conduction edge less the first's, and for holes the first layer's valence edge less the second's.", "barriers_eV": {"HSE06": {"electrons": -1.31, "holes": -0.419}, "HSE06 with spin–orbit coupling": {"electrons": -1.31, "holes": -0.421}}, "alignment_as_calculated": "of type I, with both carriers in the second layer", "fields_along_0001_in_the_superlattices_layers_MV_per_cm": [5.6, -5.0], "first_layer": {"material": "Al0.75Ga0.25N", "cell": "one special quasirandom structure of 32 atoms", "unstrained_a_by_Vegards_law_A": 3.122, "mean_strain_in_plane_percent": 1.92, "strain_along_growth_axis_percent": -0.91, "mean_tensile_stress_in_plane_GPa": 8.8, "mean_bond_lengths_A": {"Al–N": 1.91, "Ga–N": 1.961}, "band_gap_eV": {"HSE06": 4.545, "HSE06 with spin–orbit coupling": 4.544}, "HSE06_valleys_above_conduction_edge_eV": {"Γ": [0.0], "U": [1.35, 1.35, 1.35], "K": [1.8], "M": [1.9, 1.92, 1.9]}, "r2SCAN_splitting_of_top_two_valence_bands_by_strain_and_the_cells_low_symmetry_eV": 0.31, "structure_before_relaxing": {"cell_A": [[6.364, 0.0, 0.0], [-3.182, 5.511, 0.0], [0.0, 0.0, 9.932]], "symbols": ["Al", "N", "Al", "N", "Al", "N", "Ga", "N", "Al", "N", "Ga", "N", "Al", "N", "Al", "N", "Al", "N", "Al", "N", "Al", "N", "Ga", "N", "Al", "N", "Al", "N", "Ga", "N", "Al", "N"], "positions_A": [[0.0, 1.837, 1.241], [0.0, 1.837, 3.104], [1.591, 0.919, 3.724], [1.591, 0.919, 0.621], [0.0, 1.837, 6.207], [0.0, 1.837, 8.07], [1.591, 0.919, 8.69], [1.591, 0.919, 5.587], [-1.591, 4.593, 1.241], [-1.591, 4.593, 3.104], [0.0, 3.674, 3.724], [0.0, 3.674, 0.621], [-1.591, 4.593, 6.207], [-1.591, 4.593, 8.07], [0.0, 3.674, 8.69], [0.0, 3.674, 5.587], [3.182, 1.837, 1.241], [3.182, 1.837, 3.104], [4.773, 0.919, 3.724], [4.773, 0.919, 0.621], [3.182, 1.837, 6.207], [3.182, 1.837, 8.07], [4.773, 0.919, 8.69], [4.773, 0.919, 5.587], [1.591, 4.593, 1.241], [1.591, 4.593, 3.104], [3.182, 3.674, 3.724], [3.182, 3.674, 0.621], [1.591, 4.593, 6.207], [1.591, 4.593, 8.07], [3.182, 3.674, 8.69], [3.182, 3.674, 5.587]]}, "structure_after_relaxing": {"cell_A": [[6.364, 0.0, 0.0], [-3.182, 5.511, 0.0], [0.0, 0.0, 9.955]], "symbols": ["Al", "N", "Al", "N", "Al", "N", "Ga", "N", "Al", "N", "Ga", "N", "Al", "N", "Al", "N", "Al", "N", "Al", "N", "Al", "N", "Ga", "N", "Al", "N", "Al", "N", "Ga", "N", "Al", "N"], "positions_A": [[0.001, 1.839, 1.231], [0.003, 1.797, 3.124], [1.591, 0.916, 3.706], [1.594, 0.921, 0.696], [0.0, 1.833, 6.184], [-0.001, 1.875, 8.082], [1.593, 0.921, 8.687], [1.591, 0.914, 5.62], [-1.593, 4.59, 1.22], [-1.627, 4.614, 3.115], [-0.002, 3.675, 3.7], [-0.003, 3.672, 0.652], [-1.596, 4.593, 6.197], [-1.594, 4.553, 8.104], [-0.006, 3.672, 8.695], [-0.035, 3.657, 5.651], [3.18, 1.842, 1.242], [3.179, 1.838, 3.145], [4.773, 0.919, 3.694], [4.77, 0.923, 0.706], [3.183, 1.839, 6.17], [3.182, 1.88, 8.071], [4.77, 0.928, 8.699], [4.774, 0.955, 5.598], [1.593, 4.588, 1.216], [1.626, 4.609, 3.118], [3.184, 3.674, 3.698], [3.185, 3.668, 0.65], [1.598, 4.593, 6.197], [1.593, 4.555, 8.16], [3.187, 3.671, 8.699], [3.219, 3.657, 5.595]]}}, "second_layer": {"material": "In0.3125Al0.4375Ga0.25N", "cell": "one special quasirandom structure of 32 atoms, and 6 random cells of 256 for its edges", "unstrained_a_by_Vegards_law_A": 3.26, "mean_strain_in_plane_percent": -2.39, "strain_along_growth_axis_percent": 1.69, "mean_tensile_stress_in_plane_GPa": -9.6, "mean_bond_lengths_A": {"Al–N": 1.898, "Ga–N": 1.949, "In–N": 2.095}, "band_gap_eV": {"HSE06": 2.815, "HSE06 with spin–orbit coupling": 2.813}, "standard_errors_of_the_random_cells_mean_eV": {"valence_edge": 0.017, "conduction_edge": 0.004, "gap": 0.021}, "small_cells_HSE06_valleys_above_its_own_conduction_edge_eV": {"Γ": [0.0], "U": [2.12, 2.19, 2.15], "K": [2.74], "M": [3.11, 3.13, 3.16]}, "small_cells_r2SCAN_splitting_of_top_two_valence_bands_by_strain_and_its_low_symmetry_eV": 0.108, "small_cells_own_highest_level_above_the_valence_edge_eV": 0.118, "structure_before_relaxing": {"cell_A": [[6.364, 0.0, 0.0], [-3.182, 5.511, 0.0], [0.0, 0.0, 10.664]], "symbols": ["In", "N", "Al", "N", "Ga", "N", "Al", "N", "Al", "N", "In", "N", "Ga", "N", "Al", "N", "Ga", "N", "Al", "N", "In", "N", "In", "N", "Al", "N", "Ga", "N", "In", "N", "Al", "N"], "positions_A": [[0.0, 1.837, 1.333], [0.0, 1.837, 3.332], [1.591, 0.919, 3.999], [1.591, 0.919, 0.666], [0.0, 1.837, 6.665], [0.0, 1.837, 8.664], [1.591, 0.919, 9.331], [1.591, 0.919, 5.998], [-1.591, 4.593, 1.333], [-1.591, 4.593, 3.332], [0.0, 3.674, 3.999], [0.0, 3.674, 0.666], [-1.591, 4.593, 6.665], [-1.591, 4.593, 8.664], [0.0, 3.674, 9.331], [0.0, 3.674, 5.998], [3.182, 1.837, 1.333], [3.182, 1.837, 3.332], [4.773, 0.919, 3.999], [4.773, 0.919, 0.666], [3.182, 1.837, 6.665], [3.182, 1.837, 8.664], [4.773, 0.919, 9.331], [4.773, 0.919, 5.998], [1.591, 4.593, 1.333], [1.591, 4.593, 3.332], [3.182, 3.674, 3.999], [3.182, 3.674, 0.666], [1.591, 4.593, 6.665], [1.591, 4.593, 8.664], [3.182, 3.674, 9.331], [3.182, 3.674, 5.998]]}, "structure_after_relaxing": {"cell_A": [[6.364, 0.0, 0.0], [-3.182, 5.511, 0.0], [0.0, 0.0, 10.688]], "symbols": ["In", "N", "Al", "N", "Ga", "N", "Al", "N", "Al", "N", "In", "N", "Ga", "N", "Al", "N", "Ga", "N", "Al", "N", "In", "N", "In", "N", "Al", "N", "Ga", "N", "In", "N", "Al", "N"], "positions_A": [[0.045, 1.85, 1.381], [0.011, 1.711, 3.471], [1.573, 0.882, 3.996], [1.682, 0.833, 0.545], [0.014, 1.801, 6.668], [0.125, 1.899, 8.668], [1.594, 0.919, 9.353], [1.513, 0.83, 5.905], [-1.59, 4.612, 1.259], [-1.67, 4.705, 3.151], [-0.037, 3.713, 4.05], [-0.007, 3.809, 0.594], [-1.618, 4.595, 6.74], [-1.615, 4.59, 8.754], [-0.005, 3.676, 9.362], [-0.094, 3.627, 6.151], [3.146, 1.829, 1.38], [3.158, 1.789, 3.376], [4.781, 0.897, 3.951], [4.676, 0.842, 0.838], [3.18, 1.846, 6.662], [3.054, 1.932, 8.786], [4.772, 0.942, 9.442], [4.868, 0.951, 5.84], [1.582, 4.581, 1.326], [1.657, 4.661, 3.224], [3.199, 3.703, 3.892], [3.18, 3.703, 0.684], [1.645, 4.587, 6.745], [1.606, 4.452, 8.849], [3.18, 3.674, 9.451], [3.306, 3.742, 5.824]]}}, "superlattice_before_relaxing": {"cell_A": [[6.364, 0.0, 0.0], [-3.182, 5.511, 0.0], [0.0, 0.0, 30.964]], "symbols": ["Al", "N", "Al", "N", "Al", "N", "Ga", "N", "Al", "N", "Ga", "N", "Al", "N", "Al", "N", "Al", "N", "Al", "N", "Al", "N", "Ga", "N", "Al", "N", "Al", "N", "Ga", "N", "Al", "N", "Al", "N", "Al", "N", "Al", "N", "Ga", "N", "Al", "N", "Al", "N", "Al", "N", "Al", "N", "In", "N", "Al", "N", "Ga", "N", "Al", "N", "Al", "N", "In", "N", "Ga", "N", "Al", "N", "Ga", "N", "Al", "N", "In", "N", "In", "N", "Al", "N", "Ga", "N", "In", "N", "Al", "N", "In", "N", "Al", "N", "Al", "N", "In", "N", "Ga", "N", "Al", "N", "Al", "N", "Ga", "N"], "positions_A": [[0.001, 1.839, 1.231], [0.003, 1.797, 3.124], [1.591, 0.916, 3.706], [1.594, 0.921, 0.696], [0.0, 1.833, 6.184], [-0.001, 1.875, 8.082], [1.593, 0.921, 8.687], [1.591, 0.914, 5.62], [-1.593, 4.59, 1.22], [-1.627, 4.614, 3.115], [-0.002, 3.675, 3.7], [-0.003, 3.672, 0.652], [-1.596, 4.593, 6.197], [-1.594, 4.553, 8.104], [-0.006, 3.672, 8.695], [-0.035, 3.657, 5.651], [3.18, 1.842, 1.242], [3.179, 1.838, 3.145], [4.773, 0.919, 3.694], [4.77, 0.923, 0.706], [3.183, 1.839, 6.17], [3.182, 1.88, 8.071], [4.77, 0.928, 8.699], [4.774, 0.955, 5.598], [1.593, 4.588, 1.216], [1.626, 4.609, 3.118], [3.184, 3.674, 3.698], [3.185, 3.668, 0.65], [1.598, 4.593, 6.197], [1.593, 4.555, 8.16], [3.187, 3.671, 8.699], [3.219, 3.657, 5.595], [0.001, 1.839, 11.186], [0.003, 1.797, 13.079], [1.591, 0.916, 13.661], [1.594, 0.921, 10.651], [-1.593, 4.59, 11.175], [-1.627, 4.614, 13.07], [-0.002, 3.675, 13.655], [-0.003, 3.672, 10.607], [3.18, 1.842, 11.197], [3.179, 1.838, 13.1], [4.773, 0.919, 13.649], [4.77, 0.923, 10.661], [1.593, 4.588, 11.17], [1.626, 4.609, 13.072], [3.184, 3.674, 13.653], [3.185, 3.668, 10.605], [0.045, 1.85, 16.313], [0.011, 1.711, 18.403], [1.573, 0.882, 18.928], [1.682, 0.833, 15.477], [0.014, 1.801, 21.6], [0.125, 1.899, 23.6], [1.594, 0.919, 24.285], [1.513, 0.83, 20.837], [-1.59, 4.612, 16.191], [-1.67, 4.705, 18.083], [-0.037, 3.713, 18.982], [-0.007, 3.809, 15.526], [-1.618, 4.595, 21.672], [-1.615, 4.59, 23.686], [-0.005, 3.676, 24.294], [-0.094, 3.627, 21.083], [3.146, 1.829, 16.312], [3.158, 1.789, 18.308], [4.781, 0.897, 18.883], [4.676, 0.842, 15.77], [3.18, 1.846, 21.594], [3.054, 1.932, 23.718], [4.772, 0.942, 24.374], [4.868, 0.951, 20.772], [1.582, 4.581, 16.259], [1.657, 4.661, 18.156], [3.199, 3.703, 18.825], [3.18, 3.703, 15.616], [1.645, 4.587, 21.677], [1.606, 4.452, 23.781], [3.18, 3.674, 24.383], [3.306, 3.742, 20.756], [0.045, 1.85, 27.001], [0.011, 1.711, 29.091], [1.573, 0.882, 29.616], [1.682, 0.833, 26.165], [-1.59, 4.612, 26.879], [-1.67, 4.705, 28.772], [-0.037, 3.713, 29.67], [-0.007, 3.809, 26.214], [3.146, 1.829, 27.0], [3.158, 1.789, 28.996], [4.781, 0.897, 29.571], [4.676, 0.842, 26.458], [1.582, 4.581, 26.947], [1.657, 4.661, 28.844], [3.199, 3.703, 29.513], [3.18, 3.703, 26.304]]}, "superlattice_after_relaxing": {"cell_A": [[6.364, 0.0, 0.0], [-3.182, 5.511, 0.0], [0.0, 0.0, 30.964]], "symbols": ["Al", "N", "Al", "N", "Al", "N", "Ga", "N", "Al", "N", "Ga", "N", "Al", "N", "Al", "N", "Al", "N", "Al", "N", "Al", "N", "Ga", "N", "Al", "N", "Al", "N", "Ga", "N", "Al", "N", "Al", "N", "Al", "N", "Al", "N", "Ga", "N", "Al", "N", "Al", "N", "Al", "N", "Al", "N", "In", "N", "Al", "N", "Ga", "N", "Al", "N", "Al", "N", "In", "N", "Ga", "N", "Al", "N", "Ga", "N", "Al", "N", "In", "N", "In", "N", "Al", "N", "Ga", "N", "In", "N", "Al", "N", "In", "N", "Al", "N", "Al", "N", "In", "N", "Ga", "N", "Al", "N", "Al", "N", "Ga", "N"], "positions_A": [[-0.011, 1.781, 1.181], [-0.005, 1.756, 3.079], [1.585, 0.901, 3.696], [1.594, 0.875, 0.573], [-0.003, 1.824, 6.183], [-0.001, 1.871, 8.075], [1.59, 0.916, 8.705], [1.589, 0.907, 5.601], [-1.615, 4.58, 1.229], [-1.646, 4.602, 3.107], [-0.008, 3.648, 3.665], [-0.011, 3.655, 0.794], [-1.598, 4.581, 6.187], [-1.593, 4.549, 8.091], [-0.008, 3.667, 8.706], [-0.038, 3.642, 5.621], [3.174, 1.807, 1.169], [3.174, 1.817, 3.086], [4.766, 0.904, 3.69], [4.749, 0.877, 0.562], [3.178, 1.828, 6.18], [3.18, 1.873, 8.072], [4.772, 0.924, 8.714], [4.767, 0.947, 5.584], [1.598, 4.58, 1.222], [1.633, 4.6, 3.108], [3.178, 3.651, 3.693], [3.176, 3.658, 0.594], [1.59, 4.58, 6.196], [1.59, 4.55, 8.152], [3.187, 3.668, 8.701], [3.213, 3.64, 5.582], [0.001, 1.847, 11.225], [0.004, 1.814, 13.126], [1.616, 0.92, 13.668], [1.593, 0.924, 10.666], [-1.595, 4.587, 11.197], [-1.628, 4.611, 13.086], [0.007, 3.708, 13.712], [-0.002, 3.673, 10.613], [3.184, 1.854, 11.212], [3.187, 1.861, 13.102], [4.758, 0.918, 13.673], [4.774, 0.927, 10.671], [1.599, 4.587, 11.189], [1.637, 4.612, 13.081], [3.185, 3.682, 13.712], [3.187, 3.673, 10.597], [0.012, 1.827, 16.276], [0.018, 1.731, 18.388], [1.587, 0.91, 18.91], [1.7, 0.845, 15.537], [0.023, 1.825, 21.593], [0.13, 1.91, 23.614], [1.593, 0.924, 24.293], [1.519, 0.854, 20.835], [-1.59, 4.63, 16.226], [-1.666, 4.726, 18.114], [-0.009, 3.738, 18.945], [0.01, 3.831, 15.665], [-1.61, 4.613, 21.656], [-1.613, 4.598, 23.695], [-0.006, 3.682, 24.302], [-0.087, 3.647, 21.068], [3.187, 1.831, 16.272], [3.187, 1.807, 18.296], [4.798, 0.931, 18.9], [4.68, 0.843, 15.55], [3.182, 1.864, 21.599], [3.053, 1.937, 23.735], [4.777, 0.95, 24.369], [4.874, 0.973, 20.793], [1.606, 4.628, 16.246], [1.683, 4.718, 18.151], [3.207, 3.723, 18.818], [3.187, 3.719, 15.635], [1.645, 4.603, 21.679], [1.605, 4.458, 23.795], [3.182, 3.68, 24.382], [3.305, 3.757, 20.764], [0.032, 1.84, 27.02], [-0.01, 1.688, 29.132], [1.58, 0.884, 29.625], [1.672, 0.828, 26.189], [-1.602, 4.607, 26.897], [-1.697, 4.691, 28.811], [-0.029, 3.709, 29.638], [-0.014, 3.804, 26.243], [3.143, 1.83, 26.994], [3.152, 1.784, 29.0], [4.75, 0.878, 29.596], [4.67, 0.84, 26.463], [1.582, 4.58, 26.943], [1.663, 4.658, 28.847], [3.171, 3.68, 29.559], [3.178, 3.703, 26.313]]}, "run_times": ["r²SCAN+rVV10 relaxation of the 32-atom cell in our DFT code (32 atoms): 24 s on 16 vCPUs (Intel Xeon).", "HSE06 levels of the 32-atom cell in our DFT code (32 atoms): 32 s on 16 vCPUs (Intel Xeon).", "r²SCAN+rVV10 relaxation of a random cell of 256 atoms in our DFT code, 6 runs (256 atoms): 121 to 434 s each on 32 vCPUs (AMD EPYC, Intel Xeon).", "HSE06 levels of a random cell of 256 atoms in our DFT code, 6 runs (256 atoms): 116 to 326 s each on 32 vCPUs (AMD EPYC, Intel Xeon)."]}